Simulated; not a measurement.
{"material": "amorphous SiO₂/largely crystalline HfO₂ with an oxide layer of 75% Na and 25% Ti", "family": "dipole layers between amorphous silica and largely crystalline hafnia", "design": {"dopant": "Ti", "codopant": "Na", "share": 75}, "added_cations_1e14_per_cm2": {"Na": 5.44, "Ti": 1.81}, "method": "Learned potentials made this structure. NEP89 quenched the two films, and PET-MAD relaxed them, and then, with every mass set to 25 u, melted the middle of the stack at 5000 K, held it at 3200 K for 4.5 ps, cooled it to 1400 K in 9 ps and then to 100 K, and relaxed it. r²SCAN at 500 eV (PAW, Γ point, dipole correction) then relaxed it for up to 12 steps, towards 0.12 eV/Å. Atoms tagged 0 stayed where the potentials put them, and those tagged 2 moved as one body. The undoped stacks' and crystalline oxides' values were calculated beforehand in the DFT code, with the same PAW files. A threshold shift is the vacuum step of a blank, which is the same stack with a layer of HfO₂, less this stack's.", "check_against_measurements": "This method missed its check: for six elements, differences between mean shifts were 0.32 V off, where 0.25 was allowed and predicting no change gives 0.44. That supports a large change's direction, and not its size. The other quantities are unchecked. No measured shift was compared for Na. Measured with Ti alone, in other stacks: about +0.25 V for 1 nm of its oxide (Maeng et al., Applied Physics Letters 96, 082905, 2010).", "limits": "There is no silicon channel, gate metal or fixed charge, and the layer was put at the interface by hand. The potentials have no explicit long-range electrostatics. PET-MAD's energies favour large dipoles more than r²SCAN's do, so it probably exaggerates differences between layers. The slab's free faces can set its gap. The melt's height is fixed by an assumed volume for each oxide, which the added thickness mostly repeats.", "note": "This is one small glass. Its step scatters from glass to glass by 0.6 to 1.2 V, depending on the layer, so only the mean of many is a prediction. A state's shares are as the DFT code divides it among the atoms, and another division would give other shares.", "zero_of_the_shifts": "The blank only adds HfO₂ to HfO₂, which should shift nothing, yet its vacuum step lies 0.26 ± 0.05 V from that of the stack with no layer, for an unknown cause. So the zero of these shifts is unsure by about that much, and those from the blank were mostly more negative than the measured ones.", "threshold_shift_of_all_cells_V": {"mean": -1.309, "standard_error": 0.075, "cells": 128, "mean_from_the_stack_with_no_layer": -1.045}, "r2SCAN": {"vacuum_step_hafnia_less_silica_eV": -1.093, "slab_gap_eV": 3.351, "highest_filled_state_shares": {"O": 0.95, "Si": 0.03, "Hf": 0.0, "Na": 0.02, "Ti": 0.0}, "lowest_empty_state_shares": {"O": 0.29, "Si": 0.0, "Hf": 0.18, "Na": 0.01, "Ti": 0.52}, "threshold_shift_V": -0.197, "largest_force_left_eV_per_angstrom": 1.597, "dopants": {"Na": {"effective_coordination_number": 4.82, "oxygen_bond_angstrom": 2.407, "share_of_its_oxygens_on_Si": 0.54, "share_of_its_oxygens_on_Hf": 0.46}, "Ti": {"effective_coordination_number": 4.74, "oxygen_bond_angstrom": 1.901, "share_of_its_oxygens_on_Si": 0.0, "share_of_its_oxygens_on_Hf": 0.89}}, "Si_O_Si_bridges": 48, "oxygens_on_one_Si": 2, "O_O_bonds": 0}, "structure_from_the_learned_potentials": {"cell_angstrom": [10.5, 10.5, 28.0], "elements": "O O O Si O Si Si Si Si O O O Si O O Si O O Si O Si O O Si O Si O Si O Si O O O O O Si O O Si O Si O O O O O O Si O O O O O O O Si O Si Si Si Si O Si O O O O O Si O O O O Hf O Hf Hf O O O O O O O O O Hf Hf O O O Hf O Hf O O O O Hf O Hf O O O Hf O Hf Hf O O O O Hf Hf Hf O Hf Hf O Hf O O O Hf Hf Hf O O O Hf O Hf O O O O O O O O Hf O O O O Na Na Na O O O O Na Na Na O O Ti Ti", "tags": "101001111001011111000011000010001111110101010010000100011110101101010100221221221222211121211122222122112111212212211112111122121221112121111222111111111111111", "positions_angstrom": [[2.946, 5.351, 9.83], [8.64, 5.703, 7.36], [2.14, 9.753, 8.923], [5.654, 4.928, 6.55], [6.681, 10.021, 8.66], [5.875, 0.912, 8.966], [0.869, 4.016, 11.633], [2.682, 6.306, 11.133], [1.587, 4.814, 9.038], [6.353, 4.644, 7.997], [8.553, 8.902, 7.242], [0.347, 2.498, 12.24], [1.719, 0.686, 8.341], [7.048, 1.261, 15.489], [7.907, 6.164, 11.701], [9.382, 10.223, 11.227], [4.532, 0.811, 9.761], [0.402, 0.083, 11.621], [2.967, 1.622, 5.772], [2.766, 3.223, 5.461], [8.082, 9.222, 8.739], [2.188, 3.916, 7.83], [7.916, 7.793, 9.527], [1.504, 1.622, 11.375], [8.873, 7.211, 5.213], [7.969, 4.474, 8.207], [9.904, 9.843, 5.201], [2.728, 4.519, 6.415], [9.842, 4.681, 12.064], [0.227, 0.651, 5.742], [0.451, 7.987, 6.582], [4.494, 1.259, 5.279], [7.506, 3.397, 11.919], [9.163, 10.079, 9.61], [8.351, 4.529, 9.74], [2.839, 8.365, 9.18], [1.443, 1.535, 9.689], [6.369, 8.196, 11.578], [8.563, 2.838, 5.819], [2.779, 0.853, 12.095], [8.208, 5.837, 5.789], [6.931, 1.892, 9.811], [2.876, 1.287, 7.366], [2.34, 3.176, 11.39], [8.455, 3.114, 7.433], [5.592, 3.574, 5.685], [1.632, 5.55, 12.09], [9.53, 8.482, 6.028], [0.432, 0.506, 7.358], [6.58, 5.996, 5.742], [1.726, 0.815, 5.08], [2.018, 7.679, 10.472], [4.114, 5.325, 6.676], [0.811, 6.047, 8.369], [7.326, 1.817, 5.404], [7.817, 7.678, 11.138], [4.365, 9.506, 12.229], [4.34, 0.637, 12.491], [4.801, 8.25, 11.319], [1.43, 6.865, 7.117], [7.113, 1.875, 11.416], [1.761, 5.754, 5.966], [8.415, 4.633, 11.347], [0.532, 4.146, 9.998], [8.563, 4.352, 5.133], [4.025, 6.888, 11.864], [5.712, 1.647, 7.517], [4.368, 8.367, 9.749], [5.797, 2.002, 5.946], [8.262, 0.776, 11.808], [2.737, 7.598, 7.747], [9.898, 2.016, 5.438], [8.087, 3.029, 21.107], [9.56, 10.028, 22.491], [5.677, 1.505, 12.102], [9.562, 3.028, 22.491], [1.723, 8.278, 21.388], [1.507, 1.004, 15.612], [0.356, 4.776, 22.859], [2.836, 6.528, 21.104], [9.25, 4.698, 19.182], [5.557, 6.53, 20.91], [8.415, 1.28, 22.92], [3.164, 4.778, 22.918], [8.085, 6.532, 21.108], [9.05, 3.142, 17.18], [5.203, 2.96, 18.791], [0.649, 9.754, 15.822], [0.356, 8.279, 22.862], [5.258, 8.448, 15.217], [5.556, 10.029, 20.91], [5.569, 10.388, 15.456], [3.723, 5.982, 16.329], [10.418, 6.326, 18.824], [0.31, 3.028, 20.903], [5.604, 1.278, 22.867], [2.838, 3.029, 21.103], [8.416, 8.281, 22.92], [4.31, 3.027, 22.494], [1.497, 9.77, 17.628], [6.973, 1.28, 21.395], [3.163, 1.279, 22.917], [1.346, 3.157, 17.268], [4.436, 0.817, 14.112], [6.975, 4.78, 21.394], [1.352, 1.331, 19.152], [5.53, 6.537, 18.769], [10.387, 10.205, 18.81], [0.307, 10.027, 20.904], [9.944, 8.256, 18.935], [0.308, 6.529, 20.905], [8.416, 4.781, 22.919], [5.301, 9.978, 18.731], [6.971, 8.28, 21.397], [1.725, 4.777, 21.388], [9.263, 1.365, 19.048], [2.699, 4.745, 17.542], [2.561, 1.33, 17.393], [1.397, 4.8, 19.265], [4.307, 10.028, 22.494], [6.584, 8.251, 19.319], [6.7, 4.726, 19.329], [4.082, 10.377, 16.81], [3.662, 7.952, 16.228], [1.724, 1.279, 21.388], [9.561, 6.529, 22.491], [6.621, 1.309, 19.155], [5.605, 4.778, 22.864], [4.26, 8.117, 18.225], [4.308, 6.527, 22.494], [5.559, 3.028, 20.91], [7.848, 1.383, 17.358], [1.321, 6.456, 17.317], [3.85, 2.984, 17.12], [3.163, 8.278, 22.916], [2.111, 8.519, 15.131], [0.355, 1.28, 22.859], [4.083, 1.198, 18.961], [9.964, 8.141, 15.159], [6.654, 10.047, 17.294], [10.448, 3.029, 18.758], [2.835, 10.029, 21.104], [8.084, 10.03, 21.107], [5.603, 8.278, 22.869], [6.595, 3.196, 17.331], [10.158, 6.716, 12.939], [8.02, 8.183, 17.108], [3.854, 2.947, 9.719], [9.233, 6.07, 17.111], [0.26, 5.299, 14.745], [6.715, 6.08, 17.256], [9.468, 10.425, 16.941], [5.5, 3.065, 15.236], [0.24, 2.95, 14.807], [2.022, 9.224, 12.584], [8.982, 8.662, 11.786], [4.172, 4.872, 18.901], [0.058, 6.543, 15.856], [7.849, 4.666, 17.785]]}, "structure_after_r2SCAN": {"cell_angstrom": [10.5, 10.5, 28.0], "elements": "O O O Si O Si Si Si Si O O O Si O O Si O O Si O Si O O Si O Si O Si O Si O O O O O Si O O Si O Si O O O O O O Si O O O O O O O Si O Si Si Si Si O Si O O O O O Si O O O O Hf O Hf Hf O O O O O O O O O Hf Hf O O O Hf O Hf O O O O Hf O Hf O O O Hf O Hf Hf O O O O Hf Hf Hf O Hf Hf O Hf O O O Hf Hf Hf O O O Hf O Hf O O O O O O O O Hf O O O O Na Na Na O O O O Na Na Na O O Ti Ti", "tags": "101001111001011111000011000010001111110101010010000100011110101101010100221221221222211121211122222122112111212212211112111122121221112121111222111111111111111", "positions_angstrom": [[2.99, 5.3, 9.8], [8.64, 5.703, 7.36], [2.161, 9.772, 8.956], [5.654, 4.928, 6.55], [6.681, 10.021, 8.66], [5.937, 0.932, 8.979], [0.89, 3.999, 11.682], [2.756, 6.256, 11.109], [1.599, 4.824, 9.033], [6.353, 4.644, 7.997], [8.553, 8.902, 7.242], [0.197, 2.467, 12.046], [1.719, 0.686, 8.341], [6.521, 0.316, 14.784], [7.884, 6.137, 11.654], [9.353, 10.219, 11.189], [4.664, 0.8, 9.933], [0.364, 0.086, 11.553], [2.967, 1.622, 5.772], [2.766, 3.223, 5.461], [8.082, 9.222, 8.739], [2.188, 3.916, 7.83], [7.955, 7.788, 9.516], [1.4, 1.578, 11.267], [8.873, 7.211, 5.213], [7.969, 4.474, 8.207], [9.904, 9.843, 5.201], [2.728, 4.519, 6.415], [9.894, 4.775, 12.082], [0.227, 0.651, 5.742], [0.451, 7.987, 6.582], [4.494, 1.259, 5.279], [7.599, 3.383, 11.934], [9.147, 10.107, 9.582], [8.392, 4.498, 9.735], [2.841, 8.362, 9.182], [1.378, 1.622, 9.589], [6.42, 8.192, 11.538], [8.563, 2.838, 5.819], [2.742, 0.677, 11.598], [8.208, 5.837, 5.789], [6.986, 1.918, 9.799], [2.876, 1.287, 7.366], [2.314, 3.078, 11.515], [8.455, 3.114, 7.433], [5.592, 3.574, 5.685], [1.754, 5.484, 12.093], [9.53, 8.482, 6.028], [0.432, 0.506, 7.358], [6.58, 5.996, 5.742], [1.726, 0.815, 5.08], [2.061, 7.624, 10.462], [4.114, 5.325, 6.676], [0.811, 6.047, 8.369], [7.326, 1.817, 5.404], [7.86, 7.65, 11.124], [4.48, 9.459, 12.228], [4.282, 0.644, 12.086], [4.854, 8.194, 11.263], [1.43, 6.865, 7.117], [7.135, 1.894, 11.409], [1.761, 5.754, 5.966], [8.477, 4.642, 11.339], [0.593, 4.169, 10.039], [8.563, 4.352, 5.133], [4.14, 6.808, 11.763], [5.712, 1.647, 7.517], [4.383, 8.404, 9.719], [5.797, 2.002, 5.946], [8.21, 0.727, 11.807], [2.737, 7.598, 7.747], [9.898, 2.016, 5.438], [7.095, 2.148, 20.426], [8.569, 9.147, 21.81], [5.669, 1.62, 12.117], [8.571, 2.147, 21.81], [0.732, 7.397, 20.707], [0.704, 0.092, 14.885], [-0.635, 3.895, 22.178], [1.845, 5.647, 20.423], [8.278, 3.823, 18.556], [4.566, 5.649, 20.229], [7.424, 0.398, 22.239], [2.173, 3.897, 22.237], [7.093, 5.65, 20.427], [8.174, 2.266, 16.528], [4.285, 2.126, 18.108], [-0.247, 8.89, 15.167], [-0.636, 7.398, 22.181], [4.358, 7.712, 14.651], [4.565, 9.147, 20.23], [4.838, 9.684, 14.709], [3.15, 5.5, 16.369], [9.451, 5.467, 18.179], [-0.682, 2.146, 20.222], [4.613, 0.397, 22.186], [1.847, 2.147, 20.422], [7.424, 7.399, 22.239], [3.319, 2.146, 21.813], [0.653, 8.846, 16.923], [5.982, 0.398, 20.714], [2.172, 0.398, 22.236], [0.448, 2.256, 16.627], [3.983, 0.736, 13.733], [5.984, 3.898, 20.713], [0.447, 0.432, 18.47], [4.431, 5.675, 17.938], [9.533, 9.311, 18.126], [-0.684, 9.146, 20.224], [9.0, 7.385, 18.28], [-0.684, 5.648, 20.224], [7.425, 3.9, 22.238], [4.447, 9.149, 18.105], [5.98, 7.399, 20.716], [0.734, 3.896, 20.707], [8.379, 0.453, 18.369], [1.783, 3.958, 16.895], [1.713, 0.528, 16.712], [0.432, 3.923, 18.55], [3.316, 9.147, 21.814], [5.624, 7.363, 18.61], [5.697, 3.829, 18.625], [3.198, 9.586, 15.998], [2.764, 7.479, 15.738], [0.733, 0.398, 20.707], [8.569, 5.648, 21.81], [5.724, 0.47, 18.522], [4.614, 3.897, 22.183], [3.26, 7.528, 17.773], [3.317, 5.646, 21.813], [4.568, 2.146, 20.229], [7.006, 0.506, 16.72], [0.49, 5.842, 16.844], [2.918, 2.225, 16.5], [2.171, 7.397, 22.235], [1.358, 7.852, 14.353], [-0.636, 0.398, 22.178], [3.176, 0.345, 18.239], [9.331, 7.122, 14.551], [5.746, 9.268, 16.58], [9.535, 2.156, 18.084], [1.844, 9.148, 20.423], [7.093, 9.148, 20.426], [4.612, 7.397, 22.188], [5.71, 2.294, 16.636], [10.611, 6.907, 12.663], [7.092, 7.259, 16.313], [3.707, 2.883, 9.682], [8.499, 5.021, 16.36], [0.554, 4.293, 14.651], [5.93, 5.249, 16.628], [8.618, 9.508, 16.275], [5.421, 2.433, 14.3], [-0.258, 2.136, 14.355], [2.004, 9.501, 12.891], [9.014, 8.66, 11.766], [3.175, 3.944, 18.352], [-0.559, 5.544, 15.3], [6.922, 3.777, 17.152]]}, "run_times": ["melt and quench of 2 cells with the learned potential PET-MAD, 64 runs (159 atoms): 2,550 to 6,234 s each on 4 vCPUs (AMD EPYC, Intel Xeon).", "r²SCAN relaxation, 128 runs (159 atoms): 99 to 938 s each on 16 vCPUs (AMD EPYC, Intel Xeon).", "HSE06 single point, 4 runs (159 atoms): 542 to 815 s each on 16 vCPUs (AMD EPYC, Intel Xeon)."]}